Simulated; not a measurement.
{"formula": "Ca2MnNi4As3", "space_group": "P-4m2", "property": "orbital make-up of the electronic states", "method": {"name": "r²SCAN, with Löwdin's projections of the states", "program": "our DFT code", "known_error": "In our tests on 61 crystals, our DFT code and VASP agreed within 0.05 eV on a centre and 1 point on a share nine times in ten, but another choice of orbitals often changes a share by 10 to 60% of itself, and typically moves a centre by 0.1 eV, or by 0.3 for an early metal's d and 0.7 for a metal's p."}, "notes": ["Our DFT code projects the states on free atoms' orbitals, made orthogonal by Löwdin's method, and our own script averages over energy, so counts and shares are approximate.", "A shell's centre is the mean energy of the middle 80% of its filled states, over all its element's atoms, and its marks are the means around their 10% and 90% points. Its count includes its share of the bonds, so a formally empty shell has one too.", "Energies are from the Fermi level, and states are counted down to −12 eV, or −17 for As 4s and As 4p. A shell may have gaps between its marks, so its centre is a mean and needn't be a level. Weight in a distant band can pull a mark far out, and the centre too.", "Densities of states are of both spins, and are converged to about 5%, except beside narrow peaks and in dips. Those at the Fermi level are averaged over about 0.1 eV, so beside a steep edge they take in its tail.", "The rest of the states lies in shells that aren't named, such as most elements' outer s, or in no orbital, as between the atoms. Most metals' empty p shells aren't projected on, so their neighbours' counts and shares take in part of that weight.", "The empty d shell of Ca is projected on for the shares, and not for the counts.", "The d shell of Ca is wide enough to take in part of the neighbours' states, so its weight at the Fermi level can be too high.", "The remaining notes are on the crystal's structure and ground state.", "r²SCAN can give a metal moments that are too large, or that the real one lacks, and can choose the wrong order."], "values": {"filled_shells": {"Mn 3d": {"electrons_per_atom": 5.6, "centre_eV": -3.19, "lower_mark_eV": -4.7, "upper_mark_eV": -1.3}, "Ni 3d": {"electrons_per_atom": 8.9, "centre_eV": -2.06, "lower_mark_eV": -3.8, "upper_mark_eV": -0.9}, "As 4s": {"electrons_per_atom": 1.7, "centre_eV": -11.98, "lower_mark_eV": -12.6, "upper_mark_eV": -8.2}, "As 4p": {"electrons_per_atom": 4.2, "centre_eV": -4.18, "lower_mark_eV": -5.9, "upper_mark_eV": -1.1}}, "states_at_the_fermi_level_per_eV_per_atom": 0.54, "mean_states_per_eV_per_atom_in_ranges_from_the_fermi_level": {"−1.5 to 0 eV": 0.79, "−0.3 to 0 eV": 0.59, "0 to 0.3 eV": 0.51, "0 to 1.5 eV": 0.43}, "shares_at_the_fermi_level_percent": {"Ni 3d": 50, "As 4p": 21, "Ca 3d": 11, "Mn 3d": 6, "As 4s": 2, "the rest": 10}, "states_at_the_fermi_level_per_eV_per_atom_of_its_element": {"Ca 3d": 0.29, "Mn 3d": 0.31, "Ni 3d": 0.68, "As 4s": 0.031, "As 4p": 0.38}}, "structure": {"cell": {"a": 4.033, "c": 9.805}, "sites": [["Ca", "2g", 0, 0.5, 0.2575], ["Mn", "1a", 0, 0, 0], ["Ni", "1c", 0.5, 0.5, 0.5], ["Ni", "1d", 0, 0, 0.5], ["Ni", "2g", 0, 0.5, 0.8682], ["As", "1b", 0.5, 0.5, 0], ["As", "2g", 0, 0.5, 0.631]], "relaxed_in": "r²SCAN", "starting_structure": "a calculated one from the Alexandria database"}, "ground_state": {"method": "r²SCAN", "program": "our DFT code", "energy_above_hull_meV_per_atom": 57, "magnetic_order": "antiferromagnetic"}, "notes_on_the_results": {"notes": ["Within 1.5 eV of the Fermi level the density of states, per eV and atom and averaged over about 0.1 eV, is highest (1.96) at the lower end of that range. Within 1.5 eV of the Fermi level it is lowest (0.31) at +1.30 eV."]}, "run_times": {"this_property": ["Our DFT code, r²SCAN single point with density of states, 2 runs (20 atoms, 144 k-points, 1,008-point k-mesh for the density of states, spin-polarised): 4.0 to 5.7 min each on 16 vCPUs.", "Of these, the runs added for the analysis of the shells (methods run: r²SCAN) used 64 vCPU-minutes.", "Of these, the runs added for the analysis of the Fermi level (methods run: r²SCAN) used 92 vCPU-minutes.", "A calculation may also rest on runs that weren't added for it."]}}